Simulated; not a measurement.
{"formula": "SrAg(CO3)2", "space_group": "C2/c", "property": "relaxed structure and formation energy", "method": {"name": "r²SCAN", "program": "dft", "known_error": "On oxides and halides in our tests, it missed measured formation enthalpies by 0.07 eV per atom and volumes by 1% on average. Its competing phases and elements may have used one too. Put on one zero, their energies agreed within 0.13 meV per atom in nine of ten, but about one magnetic run in fifty ended in another state."}, "notes": ["DFT took every step of the relaxation. No distortion of lower symmetry was looked for, except any that an order of spins or orbitals brings, so the crystal may be unstable against one.", "The hull is built from a list of measured and predicted phases of these elements, in the same method. Most of those were relaxed by a learned potential and then loosely by DFT, which in a few left the potential's cell as it was.", "In our tests the cohesive energies of 22 transition metals missed by 0.4 eV per atom on average, and a compound carries its elements' errors in proportion.", "A label such as O1 counts that element's sites, in the structure's order.", "Our list of phases has no other structure of this formula, so none was compared.", "r²SCAN can choose the wrong magnetic order, or give one to a crystal that really has none."], "caution": "Some of these results are doubtful; see the notes after them.", "values": {"formation_energy_eV_per_atom": -1.623, "energy_above_hull_meV_per_atom": 69, "cohesive_energy_eV_per_atom": 5.32, "band_gap_eV": 0.36, "gap_is_direct": false, "least_direct_gap_eV": 0.48, "density_g_per_cm3": 3.86, "volume_Å3_per_atom": 13.57, "magnetic_order": "antiferromagnetic", "kind_of_order_is_decided_in_this_method": true, "net_moment_μB_per_formula_unit": 0.0, "dimensions_of_bonding": 3, "is_polar": false, "nearest_neighbours_Å": {"C–O": 1.27, "Ag–O": 2.15, "Sr–O": 2.43}, "neighbours": {"Ag": "6 O (2 at 2.15, 2 at 2.40 and 2 at 2.82 Å)", "Sr": "6 O (2 at 2.43, 2 at 2.47 and 2 at 2.53 Å) [2 more O at 3.13 Å]", "C": "3 O (2 at 1.27 and 1 at 1.30 Å)", "O1": "1 C at 1.27 Å and 2 Sr at 2.43 and 2.53 Å", "O2": "1 C at 1.30 Å and 2 Ag at 2.15 and 2.82 Å", "O3": "1 C at 1.27 Å, 1 Ag at 2.40 Å and 1 Sr at 2.47 Å"}, "shortest_distances_of_other_pairs_Å": {"Ag–C": 3.13, "Sr–Sr": 3.95, "Ag–Sr": 3.95}, "lowest_mixture_of_other_formulas": [{"formula": "SrCO3", "space_group": "Pnma", "share_of_atoms": 0.5, "formation_energy_eV_per_atom": -2.464, "structure_is_from": "the Materials Project"}, {"formula": "Ag2CO3", "space_group": "P2_1/m", "share_of_atoms": 0.3, "formation_energy_eV_per_atom": -0.85, "structure_is_from": "the Materials Project"}, {"formula": "CO2", "space_group": "Pa-3", "share_of_atoms": 0.15, "formation_energy_eV_per_atom": -1.365, "structure_is_from": "the Materials Project"}, {"formula": "O2", "space_group": "C2/m", "share_of_atoms": 0.05, "formation_energy_eV_per_atom": -0.028, "structure_is_from": "the Materials Project"}], "energy_above_that_mixture_meV_per_atom": 69, "lower_form_from_a_second_start": {"space_group": "C2/c", "cell": {"a": 8.63, "b": 9.359, "c": 6.648, "beta": 101.77}, "sites": [["Ag", "4e", 0, 0.0679, 0.25], ["Sr", "4e", 0, 0.6344, 0.25], ["C", "8f", 0.2243, 0.3376, 0.224], ["O", "8f", 0.1204, 0.4176, 0.1204], ["O", "8f", 0.1368, 0.118, 0.6853], ["O", "8f", 0.2955, 0.2987, 0.7585]]}}, "structure": {"cell": {"a": 7.885, "b": 10.71, "c": 6.929, "beta": 111.9}, "sites": [["Ag", "4e", 0, 0.1122, 0.25], ["Sr", "4e", 0, 0.5885, 0.25], ["C", "8f", 0.2487, 0.3484, 0.2832], ["O", "8f", 0.1243, 0.3987, 0.1281], ["O", "8f", 0.1477, 0.076, 0.5754], ["O", "8f", 0.2281, 0.2694, 0.7013]], "relaxed_in": "r²SCAN", "before_relaxation": {"source": "a calculated one from the Alexandria database", "space_group": "C2/c", "cell": {"a": 8.113, "b": 10.908, "c": 6.961, "beta": 111.46}, "sites": [["Ag", "4e", 0, 0.1146, 0.25], ["Sr", "4e", 0, 0.593, 0.25], ["C", "8f", 0.2496, 0.3516, 0.2811], ["O", "8f", 0.1253, 0.403, 0.1305], ["O", "8f", 0.1468, 0.0758, 0.5767], ["O", "8f", 0.2278, 0.2654, 0.7085]]}}, "notes_on_the_results": {"notes": ["Through its 6 O, Ag shares edges with 2 Ag, and corners with 2 Sr and 6 C. Through its 6 O, Sr shares edges with 2 Sr, and corners with 2 Ag and 6 C. Through its 3 O, C shares corners with 3 Ag and 3 Sr.", "Started from a learned potential's guess instead, DFT relaxes the crystal into another form, with space group C2/c and 13.14 Å³ per atom, which is 36 meV per atom lower, and which the energy above the hull doesn't count. That form is antiferromagnetic, with moments of up to 0.37 μB within atomic spheres.", "Neighbours in that form: Ag has 6 O (2 at 2.17, 2 at 2.19 and 2 at 2.93 Å) [AgO₄ square, angles 75 to 110°; 4 more O at 3.51 to 3.59 Å]. Sr has 8 O at 2.51 to 2.68 Å. C has 3 O (1 at 1.26 and 2 at 1.30 Å). O1 has 1 C at 1.26 Å and 2 Sr at 2.51 and 2.52 Å. O2 has 1 C at 1.30 Å, 2 Ag at 2.19 and 2.93 Å and 1 Sr at 2.68 Å. O3 has 1 C at 1.30 Å, 1 Ag at 2.17 Å (C–O–Ag 134°) and 1 Sr at 2.62 Å. The shortest Ag–C distance is 3.19 Å and Ag–Ag 3.56 Å.", "The other values and the later notes are of the crystal, and not of that form.", "The formation energy is relative to fcc Ag, fcc Sr (ferromagnetic in r²SCAN, unlike the real metal; the moments lower that metal by about 8 meV per Sr atom), graphite and O₂ molecules.", "The band gap is indirect, from the zone-boundary point k = (0, 1, 0.5) to the zone-boundary point k = (0, 0, 0.5). The least direct gap lies at the zone-boundary point k = (0, 1, 0.5). Here k is in the reciprocal axes of the conventional cell.", "In r²SCAN, a gap as narrow as this crystal's is often half the real one, or less."]}, "run_times": {"relaxation_and_ground_state": ["The learned potential PET-MAD, first guess at the structure, which DFT may not use (20 atoms): 9 s on 4 vCPUs (Intel Xeon).", "r²SCAN single point, 3 runs (20 atoms): from 13 s (96 k-points, light settings) to 20 s (36 k-points, spin-polarised) on 4 vCPUs (AMD EPYC), summing to 50 s.", "r²SCAN single point, 47 runs: from 8 s (20 atoms, 96 k-points, spin-polarised, light settings) to 2.0 min (40 atoms, 192 k-points, spin-polarised) on 16 vCPUs (AMD EPYC), summing to 20 min.", "r²SCAN relaxation, 11 runs (spin-polarised): from 19 s (20 atoms, 60 k-points, 7 steps) to 3.9 min (40 atoms, 84 k-points, 19 steps) on 16 vCPUs (AMD EPYC), summing to 13 min.", "r²SCAN single point with band energies, 3 runs (20 atoms, 144 k-points, spin-polarised): from 30 s (bands at 17 k-points) to 56 s (bands at 160 k-points) on 16 vCPUs (AMD EPYC), summing to 2.0 min.", "Together these used 9.5 vCPU-hours."]}}